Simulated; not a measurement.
{"formula": "CaMgPd2Al2", "space_group": "P-3m1", "property": "optical response and colour of a metal", "method": {"name": "r²SCAN", "program": "dft", "known_error": "In our tests on 21 metals, its reflectance near 633 nm missed the measured one by 4 percentage points in the median, but by 19 to 28 in copper, TiN and AuAl₂, and in an earlier test by 38 in VN."}, "notes": ["The spectrum is that of independent particles, without local fields or spin–orbit coupling. The free electrons' damping isn't calculated, but taken as 0.1 eV. The transitions between bands are smeared by 0.1 eV, and their lifetimes, which would smooth peaks and dips, are left out.", "A reflectance is a flat surface's at normal incidence, and the colour is that of its mirror reflection in daylight. They and ε are means over polarisations. The film is free-standing and has that mean ε, and the sunlight is AM1.5G. The sphere is far smaller than the wavelength, and a value for a range is a mean over photon energy. The dip is the lowest clear local minimum from 390 to 750 nm, and its place is only rough.", "The lowest plasmon is taken as the first energy at which ε₁ rises through zero with an ε₂ under 2, or under 5 if that zero is sharp. The strongest peak of energy loss can lie far higher."], "structure": {"cell": {"a": 4.392, "c": 6.982}, "sites": [["Ca", "1a", 0, 0, 0], ["Mg", "1b", 0, 0, 0.5], ["Pd", "2d", "1/3", "2/3", 0.3162], ["Al", "2d", "1/3", "2/3", 0.6929]], "relaxed_in": "r²SCAN", "starting_structure": "a calculated one from the Alexandria database"}, "values": {"unscreened_plasma_energy_of_free_electrons_eV": 6.2, "least_unscreened_plasma_energy_over_polarisations_eV": 4.39, "polarisation_of_plasmon_and_onset": "across c", "lowest_plasmon_eV": 2.68, "interband_onset_eV": null, "width_of_clear_window_above_plasmon_eV": 0.0, "reflectance_percent": {"450 nm": 31, "550 nm": 78, "633 nm": 81, "650 nm": 80}, "permittivity_at_633_nm": {"ε1": -14, "ε2": 12}, "dip_in_reflectance": {"wavelength_nm": 450, "reflectance_percent": 31}, "interband_ε2": {"0.5 eV": 26, "0.75 eV": 28, "1 eV": 15, "1.25 eV": 9.9, "1.5 eV": 11, "2 eV": 11, "3 eV": 7.4, "5 eV": 5.4}, "plasmonic_quality_−ε1/ε2_at_633_nm": 1.1, "colour_CIELAB": {"L*": 90, "a*": -10, "b*": 35, "C*": 36}, "sunlight_absorbed_by_an_opaque_piece_percent": 28, "daylight_through_a_10_nm_film_percent": 42, "width_of_hyperbolic_range_eV": 0.25, "absorption_of_a_small_sphere_in_water_um2_per_um3": {"400 to 700 nm": 31, "700 to 1350 nm": 3.2}, "mean_interband_ε2_from_800_to_2500_nm": 18}, "ground_state": {"method": "r²SCAN", "program": "dft", "energy_above_hull_meV_per_atom": 62, "magnetic_order": "none"}, "notes_on_the_results": {"notes": ["The free electrons' plasma energy is 6.20 eV (6.9 across c and 4.4 along c). The plasmon is given for light polarised across c, where the crystal conducts best. With the transitions between bands, the lowest plasmon lies at 2.68 eV, where that polarisation's ε₁ rises through zero and ε₂, with the free electrons' part, is 1.9. By axis, the lowest plasmons are: 2.68 eV across c and 7.28 eV (a zero at 1.00 eV is too damped) along c.", "Up to 8 eV, the mean ε₂ of the transitions between bands has local peaks of 19 at 1.8 eV, 9.4 at 3.2 eV and 5.6 at 4.9 eV. For light polarised across c, the ε₂ of the transitions between bands is already over 1 at 0.3 eV, the lowest energy that is looked at, so no onset is given. It is over 1 at the plasmon, so no clear window, in which it would stay under 1, opens there.", "At 633 nm, by axis, ε is −14 + 4.0i across c and −13 + 29i along c. Depending on the polarisation, it reflects 87% across c and 68% along c, a contrast of 19 points.", "Between 0.5 and 5 eV, a small sphere of it in water absorbs with its most prominent peak at 2.50 eV, where its cross-section for each volume is 125 μm² per μm³ and ε is −3.5 + 1.5i for the polarisation that absorbs most. The sphere's plasmon needs ε₁ near −3.5 and a small ε₂.", "From 1.24 eV to 1.49 eV the crystal is hyperbolic: ε₁ is negative for one polarisation and positive for another, and in both larger in size than ε₂. The loss matters least at 1.40 eV, where ε is −29 + 8.5i across c and 17 + 16i along c. Its lower end is set by the positive ε₁, and just beyond it ε is 11 + 11i along c. Its upper end is set by the positive ε₁, and just beyond it ε is 21 + 21i along c."]}, "run_times": {"this_property": ["r²SCAN single point with independent-particle optics (6 atoms, 700 k-points, 82 bands, k·p interpolation between the k-points): 56 s on 4 vCPUs (AMD EPYC)."]}}